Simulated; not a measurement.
{"formula": "Ca2Cu2Si", "space_group": "C2/c", "property": "Bader charges", "method": {"name": "r²SCAN, with Bader's analysis of the density", "program": "our DFT code", "known_error": "In our tests on over 100 crystals, our DFT code's and VASP's mean charges of an element differed by 0.01 e in the median, and by about 0.3 e at most, in perchlorates, where our DFT code's match a calculation with all the electrons."}, "notes": ["A Bader charge is not an oxidation state: in a salt it's usually smaller, and in an alloy it also counts how the atoms share the space.", "Our own script averages the atoms' charges, and gives any maximum of the density on a bond between two like atoms of a non-metal or metalloid to those atoms.", "Electrons between the atoms, as in an electride, count as an atom's unless the density has a maximum there."], "values": {"mean_charges_e": {"Ca": 1.32, "Cu": -0.76, "Si": -1.13}, "mean_basin_volumes_Å3": {"Ca": 14.3, "Cu": 20.8, "Si": 27.4}}, "structure": {"cell": {"a": 9.236, "b": 5.514, "c": 7.836, "beta": 102.12}, "sites": [["Ca", "8f", 0.1535, 0.1235, 0.1558], ["Cu", "8f", 0.1246, 0.3745, 0.5015], ["Si", "4e", 0, 0.6254, 0.25]], "relaxed_in": "r²SCAN", "starting_structure": "a calculated one from the Alexandria database"}, "ground_state": {"method": "r²SCAN", "program": "our DFT code", "energy_above_hull_meV_per_atom": 27, "magnetic_order": "none"}, "run_times": {"this_property": ["Our DFT code, r²SCAN single point with Bader charges (10 atoms, 486 k-points): 14 s on 16 vCPUs (AMD EPYC)."]}}